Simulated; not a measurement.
{"formula": "BaMgSb2", "space_group": "P4/nmm", "property": "relaxed structure and formation energy", "method": {"name": "r²SCAN+rVV10", "program": "dft"}, "notes": ["A learned potential took the relaxation's first steps, and DFT finished it. No distortion of lower symmetry was looked for, except any that an order of spins or orbitals brings, so the crystal may be unstable against one.", "The hull is built from a list of measured and predicted phases of these elements, in the same method. Most of those were relaxed by a learned potential and then loosely by DFT, which in a few left the potential's cell as it was.", "A label such as Sb1 counts that element's sites, in the structure's order.", "The formation energy is relative to bcc Ba, hcp Mg and rhombohedral Sb."], "caution": "Some of these results are doubtful; see the notes after them.", "values": {"formation_energy_eV_per_atom": -0.926, "energy_above_hull_meV_per_atom": 11, "cohesive_energy_eV_per_atom": 3.33, "band_gap_eV": 0.0, "states_at_fermi_level_per_eV_per_atom": null, "unenhanced_sommerfeld_coefficient_mJ_per_K2_per_mol_of_atoms": null, "density_g_per_cm3": 5.24, "volume_Å3_per_atom": 32.1, "magnetic_order": "none", "formation_energy_with_spin_orbit_eV_per_atom": -0.929, "band_gap_with_spin_orbit_eV": 0.0, "states_at_fermi_level_with_spin_orbit_per_eV_per_atom": null, "dimensions_of_bonding": 3, "is_polar": false, "nearest_neighbours_Å": {"Mg–Sb": 2.87, "Sb–Sb": 3.21, "Ba–Sb": 3.59}, "neighbours": {"Ba": "8 Sb (4 at 3.59 and 4 at 3.63 Å)", "Mg": "4 Sb at 2.87 Å and 4 Mg at 3.21 Å", "Sb1": "4 Sb at 3.21 Å and 4 Ba at 3.59 Å", "Sb2": "4 Mg at 2.87 Å and 4 Ba at 3.63 Å"}, "lowest_mixture_of_other_formulas": [{"formula": "BaMg2Sb2", "space_group": "P-3m1", "share_of_atoms": 0.625, "formation_energy_eV_per_atom": -0.958, "structure_is_from": "the Materials Project"}, {"formula": "BaSb2", "space_group": "P2_1/m", "share_of_atoms": 0.375, "formation_energy_eV_per_atom": -0.903, "structure_is_from": "the Materials Project"}], "energy_above_that_mixture_meV_per_atom": 11}, "structure": {"origin_choice": 2, "cell": {"a": 4.542, "c": 12.448}, "sites": [["Ba", "2c", 0.25, 0.25, 0.2771], ["Mg", "2a", 0.75, 0.25, 0], ["Sb", "2b", 0.75, 0.25, 0.5], ["Sb", "2c", 0.25, 0.25, 0.8593]], "relaxed_in": "r²SCAN+rVV10", "before_relaxation": {"source": "a calculated one from the Alexandria database", "space_group": "P4/nmm", "origin_choice": 2, "cell": {"a": 4.588, "c": 12.571}, "sites": [["Ba", "2c", 0.25, 0.25, 0.2767], ["Mg", "2a", 0.75, 0.25, 0], ["Sb", "2b", 0.75, 0.25, 0.5], ["Sb", "2c", 0.25, 0.25, 0.8583]]}}, "notes_on_the_results": {"notes": ["Its filled and empty bands overlap or come close between the points of the k-mesh that was tried first. So its energy is from a series of denser meshes, the last two of which agree within 1 meV per atom.", "The values with spin–orbit coupling rest on a further run, with no atom moved. All the others leave it out. Its states at the Fermi level have no value with spin–orbit coupling, since the further runs, on their own k-points, don't agree well enough with the ground state.", "Another structure of this formula, one from OQMD in space group I4/mmm, lies 3 meV per atom below the crystal, which counts as a tie, and has nearly the same volume.", "No moments survive from a start with parallel spins.", "It has no gap, as the valence and conduction bands overlap, by at least 0.18 eV.", "With spin–orbit coupling it has no gap, as the valence and conduction bands overlap by at least 0.20 eV. Without it there is none, as they overlap by at least 0.18 eV. The two overlaps come from different k-points, so a change in them needn't all be the coupling's.", "Its bands, in r²SCAN+rVV10, touch or overlap only slightly, and that functional can close a real gap.", "No value is given for the states at the Fermi level or the Sommerfeld coefficient, since the states vary too steeply with energy there for an average to describe them."], "on_the_method": {"known_error": "On compounds with a large volume per atom in our tests, it missed measured formation enthalpies by 0.06 eV per atom and volumes by 1.7% on average. Its competing phases and elements may have used any of our builds. Put on one zero, their energies agreed within 0.13 meV per atom in nine of ten, but about one magnetic run in fifty ended in another state."}}, "run_times": {"relaxation_and_ground_state": ["The learned potential PET-MAD, first guess at the structure, which DFT may not use (8 atoms): 13 s on 4 vCPUs (Intel Xeon).", "r²SCAN+rVV10 single point, 4 runs (8 atoms): from 9 s (50 k-points, light settings) to 16 s (50 k-points, spin-polarised, light settings) on 4 vCPUs (Intel Xeon), summing to 47 s.", "r²SCAN+rVV10 relaxation (8 atoms, 100 k-points, 5 steps): 26 s on 4 vCPUs (Intel Xeon).", "r²SCAN+rVV10 relaxation (8 atoms, 144 k-points, 5 steps): 15 s on 16 vCPUs (Intel Xeon).", "r²SCAN+rVV10 single point with band energies, 2 runs (8 atoms, 100 k-points): 8 s (bands at 290 k-points) and 10 s (bands at 69 k-points) on 16 vCPUs (Intel Xeon).", "r²SCAN+rVV10 single point with band energies, 3 runs (8 atoms, 100 k-points): from 16 s (bands at 35 k-points) to 23 s (bands at 45 k-points) on 4 vCPUs (Intel Xeon), summing to 60 s.", "r²SCAN+rVV10 single point, 4 runs (8 atoms): from 36 s (384 k-points) to 1.8 min (2,560 k-points) on 4 vCPUs (Intel Xeon), summing to 4.3 min.", "r²SCAN+rVV10 relaxation (8 atoms, 2,560 k-points, 3 steps): 27 s on 16 vCPUs (Intel Xeon).", "r²SCAN+rVV10 single point with band energies, 5 runs (8 atoms, 196 k-points): from 13 s (bands at 19 k-points) to 97 s (bands at 290 k-points) on 4 vCPUs (Intel Xeon), summing to 2.8 min.", "r²SCAN+rVV10 single point with density of states (8 atoms, 147 k-points, 1,176-point k-mesh for the density of states): 64 s on 4 vCPUs (Intel Xeon).", "r²SCAN+rVV10+SOC single point with density of states (8 atoms, 147 k-points, 1,176-point k-mesh for the density of states): 9.8 min on 4 vCPUs (Intel Xeon).", "r²SCAN+rVV10+SOC single point with band energies (8 atoms, 147 k-points, bands at 13 k-points): 23 s on 4 vCPUs (Intel Xeon).", "Together these used 99 vCPU-minutes."]}}